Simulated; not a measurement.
{"formula": "In6IrO12", "space_group": "R-3", "property": "barrier to an ion's migration", "of": {"ion": "O", "charge": -2, "mechanism": "vacancy", "path": "the easiest"}, "method": {"name": "HSE06 in a supercell, on paths from nudged elastic bands in the learned potential PET-OMat", "program": "The DFT code, with UPET 0.3.1 and ASE 3.30 for the paths", "known_error": "In our tests on 21 barriers of charged defects in insulators, nearly all of them vacancies, HSE06 missed the measured one by 0.16 eV on average and was too low in 17, where r²SCAN missed by 0.13 eV; none of those tests was on a magnet."}, "notes": ["The barrier is the least energy, above the lowest form of one isolated vacancy, at which the hops that were found join into an endless path. The energy to make the vacancy, its binding to other defects, and zero-point motion are left out.", "The supercell has 76 atoms and repeats every 9.0 Å, with the crystal's lattice held. The vacancy is made by removing O²⁻, against a uniform background charge, so no polaron goes with it. The lattice is r²SCAN's, and HSE06's own could give another barrier. The potential has no notion of charge, so its own energies may be those of another charge.", "The potential's own figures, the hops' lengths and the size corrections come from structures that the learned potential PET-OMat relaxed and DFT didn't. The potential was trained on PBE, and has no notion of charge.", "Each energy has its own size correction, for the strain between the defect and its periodic copies, which the potential finds in a cell of 304 atoms. By a sum over point charges, the charge's interaction with its copies makes the barrier too high by about 0.5 eV divided by the static permittivity, which wasn't calculated.", "HSE06 samples the supercell's whole zone with a mesh of 4 k-points.", "An element's sites are numbered in the order in which the structure lists them.", "The search follows a limited number of forms and hops, and can miss a lower path.", "Fixed settings of the search for hops, unless a run says otherwise: BFGS relaxes the defect's forms to 0.015 eV/Å or for 150 steps, whichever comes first. Each hop is first relaxed halfway along, in up to 5 of the roomiest ways past the atoms in between. Only hops that may bear on a barrier, and a few more, get a band, by one of those ways. Another way gets one only if its middle lies below that band's top, so a lower way can be missed. A band starts with 5 to 9 images between its ends, and has springs of 1 eV/Å² and the improved tangent. FIRE moves it to 0.3 eV/Å or for 25 steps, and then, with its top image climbing and looser limits for the others, to 0.04 eV/Å or for 80 steps. A band that passes a resting place is split there. A top image that hasn't settled is then moved on its own, by BFGS. A hop is given up if its ends relax to other places, if over 0.12 eV/Å is left on its top image, or if an atom jumps over 2.2 Å between images. In a larger cell BFGS relaxes each form and saddle to 0.01 eV/Å or for 110 steps, with a saddle kept from moving along its unstable mode, or along its band if none is found. It counts as lost there if its fastest atom's distance to one of its 4 nearest neighbours changes by over 0.3 Å. Any band still running 120 minutes into the search is stopped, and so is any relaxation at 180 minutes.", "Fixed settings of the denser bands in PET-OMat: up to 12 hops that still have no saddle, and may decide the easiest path or the barrier that was asked for, get such bands from two starts, and keep the lower. Those have 7 to 35 images between their ends, whatever number the run has set, and springs of 5 eV/Å². FIRE moves them whole for up to 250 steps, and only then do their top images climb, by BFGS. They are given up 220 minutes into the search, and in this potential the search's other two limits on time are 180 minutes longer than usual.", "Fixed settings of DFT's correction of a hop: it takes up to 10 quasi-Newton steps, which start from the potential's force constants and move no atom over 0.2 Å. They end once the next is predicted to change the energy by under 0.02 eV, or 0.06 after the last that is allowed, and that change is added. A saddle whose first forces reach 0.15 eV/Å (rms) is also tested by a step off it, if any step is left. HSE06 takes its own such steps after the semilocal functional's, from that one's geometry and force constants wherever it has settled the cell.", "The values leave out spin–orbit coupling.", "The remaining notes are on the crystal's structure and ground state.", "With spin–orbit coupling a gap in r²SCAN is usually too narrow, so it needn't be nearer the real one than the gap without.", "The magnetic orders were compared without spin–orbit coupling, which is strong on Ir, and can change which is lowest.", "r²SCAN can choose the wrong magnetic order, or give one to a crystal that really has none."], "caution": "Some of these results are doubtful; see the notes after them.", "values": {"barrier_eV": 1.02, "path_crosses_the_crystal": "along c", "hops_calculated_in_DFT": [{"between": "O1 and the split form on O2/O2", "atoms_move_in_step": false, "atoms_move_by_Å": [3.09, 1.51], "saddle_above_the_lowest_form_eV": 0.94}, {"between": "O1 and O2", "length_Å": 3.09, "saddle_above_the_lowest_form_eV": 0.94}, {"between": "O1 and O1", "length_Å": 2.73, "saddle_above_the_lowest_form_eV": 1.02}, {"between": "O1 and O1", "length_Å": 2.73, "saddle_above_the_lowest_form_eV": 1.35}], "energy_above_the_lowest_form_eV": {"O1": 0.0, "O2": 0.45}, "neighbours_of_the_moving_ion": {"at_the_limiting_saddle": "2 In at 1.97 to 2.04 Å and 5 O at 2.71 to 3.15 Å", "nearest_other_atom_there": "In at 3.09 Å", "nearest_In_there_had_they_not_moved": "1.73 to 1.78 Å", "nearest_In_when_it_is_on_its_lattice_site": "4 at 2.07 to 2.26 Å"}, "size_correction_in_the_barrier_eV": -0.02, "by_the_learned_potential_alone": {"barrier_eV": 0.99, "energies_along_the_limiting_hop_without_size_correction_eV": [0.0, 0.08, 0.61, 1.01, 0.51, 0.06, 0.01], "limiting_hop_bows_by_Å": 0.2}}, "structure": {"cell": {"a": 9.476, "c": 8.977}, "sites": [["In", "18f", 0.0367, 0.2514, 0.6458], ["Ir", "3a", 0, 0, 0], ["O", "18f", 0.0224, 0.2201, 0.3956], ["O", "18f", 0.0252, 0.1834, 0.8849]], "relaxed_in": "r²SCAN", "starting_structure": "a calculated one from the Alexandria database"}, "ground_state": {"method": "r²SCAN", "program": "dft", "energy_above_hull_meV_per_atom": 22, "magnetic_order": "antiferromagnetic"}, "notes_on_the_results": {"notes": ["As the potential relaxes it, without DFT, the vacancy is lowest at O1. It is 0.46 eV higher when split, with one O between two empty sites, O2 and O2, that lie 2.83 Å apart (that O has 1 Ir at 1.81 Å and 2 In at 2.56 Å); and 0.63 eV higher at O2.", "The path also needs 2 other kinds of hop, with lower saddles, which this calculation left to the potential.", "For comparison, r²SCAN by the DFT code puts the limiting saddle 1.02 eV above the same form of the vacancy, with the same correction for the cell's size, where HSE06 has 1.02.", "The supercell's net moment is 0.0 μB with the vacancy at rest, and 0.0 at the saddle. Each was started from one pattern of spins, and other states of the spins or orbitals, which weren't searched, could shift the barrier.", "On the vacancy as r²SCAN had relaxed it, HSE06 found forces of 0.26 eV/Å (rms), and took 2 steps, which moved atoms by up to 0.09 Å. On the saddle as r²SCAN had relaxed it, HSE06 found forces of 0.27 eV/Å (rms), and took 1 step, which moved atoms by up to 0.10 Å.", "Of 35 candidate hops, the potential has a finished band for 18. The search dropped 1 of the 35 beforehand, for lying over about 8 eV halfway or for sliding to another resting place. With no correction for the cell's size, it has the limiting hop's top at 1.01 eV. The lowest hops that this calculation left to the potential are one from O2 to the split form on O2/O2, of 1.55 Å, with its top at 0.71 eV; one from O2 to the split form on O2/O2, of 1.51 Å, at 0.74 eV; one from O2 to the split form on O2/O2, in which 2 atoms move together, by 2.63 and 1.55 Å, at 0.75 eV. Those with no finished band include one from O1 to the split form on O2/O2, in which 2 atoms move, by 2.75 and 1.51 Å, whose roughly relaxed middle lies at 1.45 eV.", "HSE06's barrier was sought only for the easiest path. In the semilocal functional, the easiest path takes 1.02 eV, and joining hops into one network in all three directions takes 1.26 eV, by a calculation that rests partly on structures which only the potential relaxed.", "To the potential this lattice is squeezed, with a mean pressure of 6.5 GPa, which can shift its own values. PET-OMat takes no spins as input, and learned mostly from parallel ones.", "In the supercell the potential has 1.01 eV for the saddle that limits its own easiest path, and on the same structures, with no atom moved, a second potential, MACE-MPA-0, has 0.95 eV.", "The remaining notes are on the crystal's structure and ground state.", "The ground state's band edges weren't searched for again with spin–orbit coupling, so its gap with that may be too wide.", "Without a U, the gap in r²SCAN of a compound with moments on an open d shell can be several times too narrow."]}, "run_times": {"this_property": ["PBEsol+U single point (38 atoms, 8 k-points, spin-polarised): 18 s on 4 vCPUs (AMD EPYC).", "HSE06 single point, 21 runs (spin-polarised): from 26 s (38 atoms, 6 k-points) to 3.4 min (75 atoms, 4 k-points, charged cell) on 16 vCPUs (AMD EPYC), summing to 52 min.", "r²SCAN single point (38 atoms, 6 k-points, spin-polarised): 16 s on 4 vCPUs (AMD EPYC).", "r²SCAN single point, 25 runs (75 atoms, 4 k-points, spin-polarised, charged cell): 16 to 24 s each on 16 vCPUs (AMD EPYC), summing to 8.5 min.", "The learned potential PET-OMat, relaxations and nudged elastic bands for a vacancy's hops, then single points of the smaller cell in MACE-MPA-0 (75 atoms, at least 18 paths, minima and saddles relaxed again with 303 atoms): 24 min on 16 vCPUs (AMD EPYC).", "The learned potential PET-OMat, finite-difference Hessian to precondition DFT's steps, 6 runs (75 atoms): 45 to 56 s each on 4 vCPUs (AMD EPYC), summing to 5.0 min.", "Together these used 23 vCPU-hours."]}}